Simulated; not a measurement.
{"formula": "BaCuTe2O7", "space_group": "Ama2", "property": "electric field gradients and quadrupole couplings", "method": {"name": "r²SCAN", "program": "dft", "known_error": "In our tests on 74 crystals, none a known magnet or with a U, 83 quadrupole couplings lay typically 10% from the measured ones, but small ones can be far off, and in four salts with nearly degenerate d orbitals Fe's Mössbauer splittings were mostly 1.6 to 3 times too large."}, "notes": ["The gradients are for atoms at rest. Vzz is the tensor's principal value of largest size. A coupling is the size of eQVzz/h, for the isotope's tabulated quadrupole moment Q (Stone, IAEA, INDC(NDS)-0833, 2021). A site's number counts its element's sites in the structure's order.", "Spin–orbit coupling is left out, which can move the gradients at and beside Te. In our tests it moved some heavy elements' by next to nothing, and Bi's in Bi₂Se₃ by over half.", "The gradients are those of the magnetic state, whose order, uneven filling of the orbitals or slight distortion can give a site a gradient or an asymmetry that the structure's symmetry forbids. Where it makes a site's atoms differ, the largest is given. An NQR line leaves out the hyperfine field of that order, which would split it.", "The remaining notes are on the crystal's structure and ground state.", "r²SCAN can choose the wrong magnetic order, or give one to a crystal that really has none."], "caution": "Some of these results are doubtful; see the notes after them.", "values": {"sites": {"Ba": {"Vzz_1e21_V_per_m2": -9.99, "asymmetry": 0.78, "isotope": "137Ba", "quadrupole_coupling_size_MHz": 57.0, "highest_NQR_line_MHz": 31.3}, "Cu": {"Vzz_1e21_V_per_m2": -11.2, "asymmetry": 0.08, "Vzz_axis": "at 81° to its shortest bond (to O)", "isotope": "63Cu", "quadrupole_coupling_size_MHz": 59.7, "highest_NQR_line_MHz": 29.9}, "Te1": {"Vzz_1e21_V_per_m2": -3.01, "asymmetry": 0.84}, "Te2": {"Vzz_1e21_V_per_m2": -49.4, "asymmetry": 0.6}, "O1": {"Vzz_1e21_V_per_m2": 13.9, "asymmetry": 0.66, "isotope": "17O", "quadrupole_coupling_size_MHz": 8.59, "highest_NQR_line_MHz": 2.4}, "O2": {"Vzz_1e21_V_per_m2": 10.9, "asymmetry": 0.65, "isotope": "17O", "quadrupole_coupling_size_MHz": 6.77, "highest_NQR_line_MHz": 1.9}, "O3": {"Vzz_1e21_V_per_m2": 13.0, "asymmetry": 0.72, "isotope": "17O", "quadrupole_coupling_size_MHz": 8.03, "highest_NQR_line_MHz": 2.23}, "O4": {"Vzz_1e21_V_per_m2": 12.2, "asymmetry": 0.53, "isotope": "17O", "quadrupole_coupling_size_MHz": 7.55, "highest_NQR_line_MHz": 2.16}, "O5": {"Vzz_1e21_V_per_m2": 11.9, "asymmetry": 0.35, "isotope": "17O", "quadrupole_coupling_size_MHz": 7.35, "highest_NQR_line_MHz": 2.15}}}, "structure": {"cell": {"a": 5.492, "b": 15.6, "c": 7.226}, "sites": [["Ba", "4b", 0.25, 0.2094, 0], ["Cu", "4b", 0.25, 0.1317, 0.4908], ["Te", "4b", 0.25, 0.4224, 0.7407], ["Te", "4b", 0.25, 0.4289, 0.2448], ["O", "4a", 0, 0, 0.1331], ["O", "4b", 0.25, 0.3665, 0.4991], ["O", "4b", 0.25, 0.4811, 0.9738], ["O", "8c", 0.0023, 0.3435, 0.8109], ["O", "8c", 0.0073, 0.1449, 0.6879]], "relaxed_in": "r²SCAN", "starting_structure": "a measured one from the Crystallography Open Database"}, "ground_state": {"method": "r²SCAN", "program": "dft", "energy_above_hull_meV_per_atom": 0, "magnetic_order": "antiferromagnetic"}, "notes_on_the_results": {"notes": ["Among the atoms of Cu, Vzz lies along 2 different directions.", "By Löwdin's projections, Cu's d orbitals hold 9.28 electrons, and dxy + dx²−y² − (dxz + dyz)/2 − dz² is −0.60, with z along the axis of Vzz. These counts move charge from anions to cations, so they compare only between sites with like neighbours, and to about 0.03 electron. A positive imbalance makes Vzz more positive, but uneven p orbitals, which aren't counted, often outweigh it.", "Where the asymmetry is near 1, Vzz's sign and axis say little.", "The remaining notes are on the crystal's structure and ground state.", "Without a U, the gap in r²SCAN of a compound with moments on an open d shell can be several times too narrow."]}, "run_times": {"this_property": ["r²SCAN single point with electric field gradients (44 atoms, 60 k-points, spin-polarised): 2.5 min on 16 vCPUs (AMD EPYC).", "r²SCAN single point (44 atoms, 60 k-points, spin-polarised): 2.7 min on 16 vCPUs (AMD EPYC).", "Together these used 83 vCPU-minutes."]}}